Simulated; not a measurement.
{"formula": "LuFe2O4", "space_group": "R-3m", "property": "sound speeds, the Debye temperature, and rough estimates of the thermal conductivity", "method": {"name": "Christoffel's equation for sound, starting from the crystal as relaxed in BLYP", "program": "dft", "run_in": "BLYP", "by_quantity": ["Debye temperature, longitudinal speed of sound, transverse speed of sound: BLYP, from the elastic constants"], "in_general": "The elastic constants, from strained cells in the ground state's own method, give the speeds and the Debye temperature. Cahill's model gives the conductivity of a glass, and Slack's formula a rough one for the crystal, with no scattering calculated and the anharmonicity guessed from Poisson's ratio. In our test on 51 measured crystals, with r²SCAN's elastic constants, Slack's was typically off by a factor of 2.6, either way. The ground state's own program gives the stresses. Our own scripts fit the elastic constants to them, and apply the published formulas.", "caveats": ["The ground state's runs didn't search the filling of the open d or f shell, so a state of lower energy, perhaps with a gap, may have been missed."]}, "structure": {"cell": {"a": 3.452, "c": 25.799}, "sites": [["Lu", "3a", 0, 0, 0], ["Fe", "6c", 0, 0, 0.2137], ["O", "6c", 0, 0, 0.1273], ["O", "6c", 0, 0, 0.2917]], "relaxed_in": "BLYP", "starting_structure": "a calculated one from the Materials Project"}, "values": {"longitudinal_sound_speed_of_a_polycrystal_in_km/s": 5.73, "shear_sound_speed_of_a_polycrystal_in_km/s": 2.89, "Debye_mean_of_the_sound_speeds_in_km/s": 3.24, "highest_sound_speed_in_any_direction_in_km/s": 5.94, "lowest_sound_speed_in_any_direction_in_km/s": 2.63, "acoustic_impedance_of_a_polycrystal_in_MRayl": 37.6, "Debye_temperature_from_the_elastic_constants_in_K": 413, "least_lattice_thermal_conductivity_at_300_K_by_Cahill's_model_in_W/(m_K)": 1.02, "lattice_thermal_conductivity_at_300_K_by_Slack's_formula_in_W/(m_K)": null}, "notes_on_the_results": {"notes": ["Sound, from the elastic constants by the DFT code's BLYP: in a polycrystal 5.73 km/s lengthwise and 2.89 in shear, from a bulk modulus of 142 GPa, a shear modulus of 55.0 GPa and a density of 6.56 g/cm³. Its acoustic impedance is 37.6 MRayl.", "The three waves' speeds in km/s are 5.88, 3.10 and 2.89 along a; 5.21, 3.02 and 3.02 along c. Over all directions they range from 2.63 to 5.94.", "Debye temperature: 413 K, from a mean speed of 3.24 km/s, which is over the single crystal's directions and weights the slowest waves most.", "Cahill's model gives 1.02 W/(m K) at 300 K for the conductivity that its lattice would have as a glass, which is roughly the least that it could have.", "In BLYP it is a metal, whose electrons carry and scatter heat, so Slack's estimate is left out."]}, "run_times": {"this_calculation": ["BLYP relaxation in a fixed cell for the elastic constants, 9 runs (14 atoms, 1,008 k-points, spin-polarised): from 54 s (1 step) to 7.5 min (5 steps) on 16 vCPUs (AMD EPYC), summing to 41 min."]}}